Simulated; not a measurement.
{"formula": "Cr3Si", "space_group": "Pm-3n", "property": "relaxed structure and ground state", "method": {"name": "r²SCAN", "program": "dft", "in_general": "The crystal is relaxed with density functional theory in a plane-wave PAW code, using r²SCAN, a meta-GGA functional, with spin. DFT starts from a learned potential's guess (PET-MAD or PET-OMat) where that lies near the starting structure, and from the starting structure too where the guess goes far. A few collinear magnetic orders are tried wherever a moment survives, and the relaxation keeps the starting symmetry unless such an order lowers it. All this is at 0 K, for perfectly ordered crystals, without zero-point energy, spin–orbit coupling, a Hubbard U or long-range dispersion forces.", "caveats": ["In our tests r²SCAN made most magnetic metals' net moments too large, a few by over half. A weak moment can be several times too large, and even a large one may not be real.", "r²SCAN puts the magnetic metals Cr, Fe and Co too low in energy beside many of their compounds, so one that has been made can seem unstable, most of all where that element is among its competing phases. In our tests, the formation energies of CoSb, Co₂P, Zr₂Co, HfCo₂, FeGe, FeSi and Cr₃Si lay about 0.1 to 0.2 eV per atom above measured ones, but those of Pt's alloys with Cr or Fe (CrPt₃, FePt, FePt₃ and Fe₃Pt) lay about as far below."]}, "notes": ["r²SCAN puts the magnetic metals Cr, Fe and Co too low in energy beside many of their compounds, so one that has been made can seem unstable, most of all where that element is among its competing phases. In our tests, the formation energies of CoSb, Co₂P, Zr₂Co, HfCo₂, FeGe, FeSi and Cr₃Si lay about 0.1 to 0.2 eV per atom above measured ones, but those of Pt's alloys with Cr or Fe (CrPt₃, FePt, FePt₃ and Fe₃Pt) lay about as far below.", "In our tests r²SCAN made most magnetic metals' net moments too large, a few by over half. A weak moment can be several times too large, and even a large one may not be real."], "structure": {"cell": {"a": 4.509}, "sites": [["Cr", "6c", 0.25, 0, 0.5], ["Si", "2a", 0, 0, 0]], "relaxed_in": "r²SCAN", "starting_structure": "a measured one from the Crystallography Open Database", "before_relaxation": {"space_group": "Pm-3n", "cell": {"a": 4.555}, "sites": [["Cr", "6c", 0.25, 0, 0.5], ["Si", "2a", 0, 0, 0]]}}, "values": {"volume_Å3_per_atom": 11.46, "density_g_per_cm3": 6.67, "formation_energy_eV_per_atom": -0.161, "cohesive_energy_eV_per_atom": 3.94, "band_gap_eV": 0.0, "magnetic_order": "antiferromagnetic", "net_spin_moment_μB_per_formula_unit": 0.0, "largest_atomic_spin_moment_μB": 1.01}, "measured": ["Measured at an unlisted temperature: a = 4.555 Å (Arkiv foer Kemi, Mineralogi och Geologi, A 11, 1, 1933; COD 1010032). Cells that old were often given in kX units, and so may be 0.2% too short. The relaxed volume is 3.0% smaller."], "notes_on_the_results": {"notes": ["Relaxed Cr₃Si: space group Pm-3n, 8 atoms in the primitive cell, 11.46 Å³ per atom, 6.67 g/cm³", "Neighbours: Cr has 10 Cr (2 at 2.25 and 8 at 2.76 Å) and 4 Si at 2.52 Å. Si has 12 Cr at 2.52 Å [icosahedron]. The shortest Si–Si distance is 3.90 Å.", "Formation energy: −0.161 eV per atom, from antiferromagnetic bcc Cr (space group Im-3m) and Si (space group Fd-3m).", "Cohesive energy: 3.94 eV per atom, from free atoms. The elements' own are Cr 3.49, Si 4.67. The calculated values leave out spin–orbit coupling, which hardly changes the cohesive energy of this crystal. That estimate has only the changes in the elements' own cohesive energies.", "Magnetism: antiferromagnetic, with no net moment. Spins are opposed in all of the Cr–Cr pairs at 2.25 Å and in half at 2.76 Å. The spins form alternating (111) layers, 1.3 Å apart. The moments within atomic spheres, whose radii are about 0.4 of each atom's shortest bond and so grow with it, are Cr ±1.01 μB.", "This is the lowest state found from 18 collinear starts. On the structure relaxed from parallel spins, rougher runs with fewer k-points give the states these energies in meV per Cr, by the share of Cr–Cr pairs that are opposed: this order (all at 2.24 Å, half at 2.74 Å and none at 4.48 Å), −4.2; all at 2.24 Å and none at 4.48 Å (0.8 μB on only 1/3 of the Cr), −1.9; all at 2.24 Å and 2/3 at 4.48 Å (0.8 μB on only 1/3 of the Cr), −0.9; no moments, 0. With each relaxed and with the full k-points, this state lies 8.0 meV per Cr below the state without moments.", "This order strains the crystal by up to 0.4%, which is averaged out in the structure above.", "Band gap (r²SCAN): none, so it is a metal. The density of states at the Fermi level, averaged over about 0.1 eV, is 0.58 per eV per atom."]}, "run_times": {"this_calculation": ["r²SCAN single point, 18 runs: from 2 s (8 atoms, 500 k-points, light settings) to 3.4 min (16 atoms, 250 k-points, spin-polarised, light settings) on 4 vCPUs, summing to 14 min.", "r²SCAN single point, 5 runs (16 atoms, spin-polarised, light settings): from 26 s to 97 s (both of those: 6×6×6 k-mesh) on 16 vCPUs, summing to 4.5 min.", "r²SCAN relaxation, 2 runs (8 atoms, 500 k-points, 4 steps): 7 to 9 s each on 4 vCPUs (AMD EPYC).", "r²SCAN relaxation, 3 runs (8 atoms, 500 k-points, spin-polarised): from 94 s (10 steps) to 98 s (8 steps) on 16 vCPUs, summing to 4.8 min.", "r²SCAN single point with band energies (8 atoms, 1,024 k-points, bands at 301 k-points, spin-polarised): 51 s on 16 vCPUs (AMD EPYC).", "Together these used 3.6 vCPU-hours."]}}